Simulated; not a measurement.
{"formula": "Hf10VSb5", "space_group": "I422", "property": "Mössbauer parameters", "of": {"nucleus": "121Sb"}, "method": {"name": "r²SCAN", "program": "dft", "known_error": "In our tests its isomer shifts missed 16 measured ones by 0.5 mm/s on average, and its quadrupole couplings missed 83 measured ones of various elements, three of them Sb's, by 10% in the median."}, "notes": ["The parameters are for atoms at rest. Velocities are for the γ ray of 37.13 keV. The coupling is eQVzz, for the ground level's tabulated quadrupole moment Q of −543 mb (Stone, IAEA, INDC(NDS)-0833, 2021). A site's number counts its element's sites in the structure's order.", "The hyperfine field rests on the calculated magnetic order, leaves out its orbital and dipolar parts, and isn't given as a value. At Sb in Pd₂MnSb it was 15% too large (Phys. Rev. C 13, OSTI 7362589).", "The isomer shift is against InSb, from the density at the nucleus by a straight line that is fitted to the measured shifts of 16 sites. In our tests that line put InSb itself at +0.47 mm/s, and not at zero. How well it ranks similar crystals hasn't been tested.", "Spin–orbit coupling is left out, which can move the gradients at and beside Hf and Sb. In our tests it moved some heavy elements' by next to nothing, and Bi's in Bi₂Se₃ by over half.", "The gradients are those of the magnetic state, whose order, uneven filling of the orbitals or slight distortion can give a site a gradient or an asymmetry that the structure's symmetry forbids.", "The remaining notes are on the crystal's structure and ground state.", "r²SCAN can give a metal moments that are too large, or that the real one lacks, and can choose the wrong order."], "values": {"sites": {"Sb1": {"isomer_shift_mm_per_s": 3.06, "quadrupole_coupling_mm_per_s": 1.68, "Vzz_1e21_V_per_m2": -3.84, "asymmetry": 0.02, "Vzz_axis": "along c (towards a neighbouring V)", "contact_hyperfine_field_T": null}, "Sb2": {"isomer_shift_mm_per_s": 2.39, "quadrupole_coupling_mm_per_s": -6.01, "Vzz_1e21_V_per_m2": 13.7, "asymmetry": 0.75, "Vzz_axis": "at 62° to its shortest bond (to Hf)", "contact_hyperfine_field_T": null}}, "mean_isomer_shift_mm_per_s": 2.52}, "structure": {"cell": {"a": 11.017, "c": 5.568}, "sites": [["Hf", "4c", 0, 0.5, 0], ["Hf", "16k", 0.0763, 0.2166, 0.2377], ["V", "2a", 0, 0, 0], ["Sb", "2b", 0, 0, 0.5], ["Sb", "8j", 0.1634, 0.6634, 0.25]], "relaxed_in": "r²SCAN", "starting_structure": "a calculated one from the Materials Project"}, "ground_state": {"method": "r²SCAN", "program": "dft", "energy_above_hull_meV_per_atom": 0, "magnetic_order": "antiferromagnetic"}, "notes_on_the_results": {"notes": ["At Sb1 the calculation gives a contact hyperfine field of zero.", "At Sb2 the calculation gives a contact hyperfine field of size 0.0 to 0.9 T.", "By Löwdin's projections, Sb1's valence shell holds 1.38 s and 3.67 p electrons, of which the p orbital along the axis of Vzz holds 1.23 electrons, and the two across it 1.22 each on average; Sb2's valence shell holds 1.42 s and 3.66 p electrons, of which the p orbital along the axis of Vzz holds 1.18 electrons, and the two across it 1.24 each on average. These counts move charge from anions to cations, so they compare only between sites with like neighbours, and to about 0.03 electron. In our tests an imbalance of under 0.2 electron followed the gradient poorly. In a few test crystals an s electron was worth about −19 mm/s of shift, and a p electron +1."]}, "run_times": {"this_property": ["r²SCAN single point with electric field gradients, 2 runs (32 atoms, spin-polarised): 13 min (192 k-points) and 19 min (98 k-points) on 16 vCPUs.", "r²SCAN single point (32 atoms, 144 k-points, spin-polarised): 36 min on 16 vCPUs (Intel Xeon).", "Together these used 18 vCPU-hours."]}}